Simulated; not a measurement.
{"fragment": "BCl2", "formula": "BCl2", "face": "Ru(0001)", "about": "Part of a network of reactions for the thermal atomic layer deposition of Ru on itself. The slab was cut from the crystal at rev-vdW-DF2's lattice (a = 2.711, c = 4.276 Å), and is 6.4 Å thick, with its lowest 50% of atoms held. In rev-vdW-DF2's tests of this slab with Cl, CO and an adatom, a finer k-mesh than the energies' moved an energy of adsorption by up to 0.01 eV (0.5%), a wider cell (where the site was the same) by 0.01 eV (0.6%), and more held layers by 0.07 eV (3.3%), where the percentages are of those energies' mean size.", "method": "Plane-wave PAW DFT. rev-vdW-DF2 made the structures and vibrations, from starts that learned potentials proposed, and r²SCAN+rVV10, optB88-vdW and RPBE are single points on those structures. optB88-vdW is close kin to rev-vdW-DF2, so their agreement shows little, and RPBE has no dispersion, so it binds large fragments too weakly. A star marks what is adsorbed. Each fragment is alone in its cell on a clean face, where a film that grows is crowded and rough. Energies are electronic, with no zero-point energy unless they say so. The slab is Ru64, with its lowest 32 atoms held, in a cell of 1.02 nm² by 22.5 Å, with a dipole correction. Its k-mesh is 2×2 shifted for structures and 3×3 shifted for energies, which are extrapolated from a Gaussian smearing of 0.2 eV. Each energy had a search for lower electronic states. rev-vdW-DF2's also tested for a magnet, and the other methods have spin only where it found one. Free molecules and solids were relaxed in rev-vdW-DF2 too, in cells and meshes of their own, and each method has one cutoff for them and the slab. Atoms count as bonded within 1.22 times the sum of their covalent radii plus 0.1 Å, and hollows of different stacking aren't told apart. Wavenumbers are with the slab held still, so by the reduced mass the stretch of a bond to one of its atoms is too low, by up to about half where that atom is much the lighter.", "search": "The learned potential PET-MAD relaxed 112 starts, which were made by docking it at random sites. It then tried 64 changes to the lowest. Another learned potential relaxed 144 more starts. DFT relaxed 3 of the proposed structures.", "known_errors": ["Against 9 binding energies of H, O and small molecules on Ru, Rh and Ir, derived from measurements, the mean absolute error was 0.33 eV (29% of the mean size) in rev-vdW-DF2, 0.49 (43%) in r²SCAN+rVV10, 0.33 (29%) in optB88-vdW and 0.29 (25%) in RPBE. In rev-vdW-DF2, all of them were too strong. RPBE's error is mostly that of NH₃ and two alkanes, which it binds too weakly or not at all. In rev-vdW-DF2, 7 differences between them of over 0.2 eV (0.61 on average) were 25% off, and 100% had the right sign. So rev-vdW-DF2 missed our pass mark (0.2 eV and 25%, with differences under 50% off and 85% right in sign). Trends between faces are barely tested. No measured case had a halogen, a precursor or a large ligand, or was on Mo or a compound.", "A random 75 early fragments were searched again, about three times as hard and from another seed. In rev-vdW-DF2 that found a state over 0.1 eV lower (3% of a mean formation energy) in 6 of them, by at most 0.8 eV. The larger ones among them had had about 50 to 65 starts on PET-MAD, where later ones have 112."], "first_starts_that_became_something_else_on_PET-MAD": {"BCl* + Cl*": 26}, "formation_energy_eV": {"reaction": "2 HCl(g) + BH3(g) → BCl2* + 2.5 H2(g)", "rev-vdW-DF2": -3.28, "r²SCAN+rVV10": -3.55, "optB88-vdW": -3.16, "RPBE": -2.14, "range": "1.41 eV, 46% of their mean size (0.39 eV without RPBE)", "signs": "agree"}, "in_rev-vdW-DF2": {"bonded": "Cl to 1 Ru (×2); B to 3 Ru", "bonds_to_the_slab_Å": {"Cl1–Ru(s)": [2.49], "B2–Ru(s)": [2.08, 2.28, 2.28], "Cl3–Ru(s)": [2.49]}, "own_bonds_Å": {"Cl1–B2": 1.89, "B2–Cl3": 1.89}, "bader_charge_e": -0.34, "bader_charges_e": {"Cl1": -0.57, "B2": 0.79, "Cl3": -0.57}, "work_function_eV": {"clean": 5.3, "with_it": 5.12}, "d_band_centre_of_the_bonded_atoms_when_clean_eV": -1.46, "largest_move_of_a_slab_atom_Å": 0.1, "wavenumbers_cm-1": "46 89 92 184 197 270 320 552 602", "poses_and_their_eV_above_it_on_the_structures_mesh": [["Cl to 1 Ru (×2); B to 3 Ru", 0.0], ["Cl to 1 Ru (×2); B to 3 Ru", 0.07]], "structure_Å": "Cl1 0.00 0.00 2.51; B2 -1.26 1.02 1.55; Cl3 -1.55 2.62 2.51; Ru(s) 0.30 0.30 0.06; Ru(s) -1.11 2.74 0.06; Ru(s) -2.53 0.29 0.06"}, "doubts": ["Some of these results are doubtful; see the notes after them."], "notes_on_the_results": {"doubts": ["In DFT 1 of its 3 starts didn't stay whole, and the lowest of those became BCl* + Cl*, so this minimum may be a high and short-lived one, whose energy is no guide to how strongly the face binds it."]}, "run_times": ["a search for a fragment's poses with the learned potential PET-MAD (67 atoms): 228 s on 16 vCPUs (Intel Xeon).", "relaxations with a learned potential, and not DFT (67 atoms): 26 s on one shared H100.", "rev-vdW-DF2 relaxation of a slab, 4 runs (64 to 67 atoms): 29 to 127 s each on 16 vCPUs (AMD EPYC).", "rev-vdW-DF2 single point on a slab, with a search for lower electronic states, 3 runs (64 to 67 atoms): 16 to 310 s each on 16 vCPUs (AMD EPYC).", "r²SCAN+rVV10 single point on a slab, with a search for lower electronic states, 2 runs (64 to 67 atoms): 130 to 179 s each on 16 vCPUs (AMD EPYC, Intel Xeon).", "optB88-vdW single point on a slab, with a search for lower electronic states, 2 runs (64 to 67 atoms): 32 to 57 s each on 16 vCPUs (AMD EPYC).", "RPBE single point on a slab, with a search for lower electronic states, 2 runs (64 to 67 atoms): 24 to 47 s each on 16 vCPUs (AMD EPYC, Intel Xeon).", "rev-vdW-DF2 force constants of an adsorbate by finite differences in the DFT code (67 atoms): 475 s on 16 vCPUs (Intel Xeon)."]}